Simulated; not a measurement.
{"formula": "WCrIr6", "space_group": "P4/mmm", "property": "optical response and colour of a metal", "method": {"name": "r²SCAN", "program": "dft", "known_error": "In our tests on 21 metals, its reflectance near 633 nm missed the measured one by 4 percentage points in the median, but by 19 to 28 in copper, TiN and AuAl₂, and in an earlier test by 38 in VN."}, "notes": ["The spectrum is that of independent particles, without local fields or spin–orbit coupling. The free electrons' damping isn't calculated, but taken as 0.1 eV. The transitions between bands are smeared by 0.1 eV, and their lifetimes, which would smooth peaks and dips, are left out.", "A reflectance is a flat surface's at normal incidence, and the colour is that of its mirror reflection in daylight. They and ε are means over polarisations. The film is free-standing and has that mean ε, and the sunlight is AM1.5G. The sphere is far smaller than the wavelength, and a value for a range is a mean over photon energy. The dip is the lowest clear local minimum from 390 to 750 nm, and its place is only rough.", "These are the figures of the magnetic order that is given, and can change much with that order. The plasma energy and colour can be far off if the moments are false.", "The lowest plasmon is taken as the first energy at which ε₁ rises through zero with an ε₂ under 2, or under 5 if that zero is sharp.", "The remaining notes are on the crystal's structure and ground state.", "r²SCAN puts the magnetic metals Cr, Fe and Co too low in energy beside many of their compounds, so one that has been made can seem unstable, most of all where that element is among its competing phases.", "r²SCAN can give a metal moments that are too large, or that the real one lacks, and can choose the wrong order."], "structure": {"cell": {"a": 5.435, "c": 3.843}, "sites": [["W", "1a", 0, 0, 0], ["Cr", "1c", 0.5, 0.5, 0], ["Ir", "2f", 0, 0.5, 0], ["Ir", "4k", 0.2496, 0.2496, 0.5]], "relaxed_in": "r²SCAN", "starting_structure": "a calculated one from the Alexandria database"}, "values": {"unscreened_plasma_energy_of_free_electrons_eV": 5.9, "polarisation_of_plasmon_and_onset": "none, as they are those of the mean ε", "lowest_plasmon_eV": null, "interband_onset_eV": null, "reflectance_percent": {"450 nm": 64, "550 nm": 63, "633 nm": 61, "650 nm": 61}, "permittivity_at_633_nm": {"ε1": 9.5, "ε2": 39}, "dip_in_reflectance": {"wavelength_nm": 720, "reflectance_percent": 59}, "interband_ε2": {"0.5 eV": 89, "0.75 eV": 54, "1 eV": 41, "1.25 eV": 42, "1.5 eV": 34, "2 eV": 39, "3 eV": 32, "5 eV": 10}, "colour_CIELAB": {"L*": 83, "a*": -1, "b*": -1, "C*": 2}, "sunlight_absorbed_by_an_opaque_piece_percent": 34, "daylight_through_a_10_nm_film_percent": 9, "width_of_hyperbolic_range_eV": 0.0, "absorption_of_a_small_sphere_in_water_um2_per_um3": {"400 to 700 nm": 7.0, "700 to 1350 nm": 3.6}, "mean_interband_ε2_from_800_to_2500_nm": 48}, "ground_state": {"method": "r²SCAN", "program": "dft", "energy_above_hull_meV_per_atom": 2, "magnetic_order": "ferromagnetic"}, "notes_on_the_results": {"notes": ["The mean ε₁ first rises through zero at 1.43 eV, but with an ε₂ of 36 that is too damped to count as a plasmon. The mean ε has no plasmon up to 24 eV.", "Up to 8 eV, the mean ε₂ of the transitions between bands has a local peak of 41 at 2.3 eV. It is already over 1 at 0.3 eV, the lowest energy that is looked at, so no onset is given.", "The absorption of a small sphere of it in water has no strong, clear peak between 0.5 and 5 eV, but rises to 39 μm² per μm³ by 5 eV. The sphere's plasmon needs ε₁ near −3.5 and a small ε₂.", "From 1.38 eV to 1.45 eV, ε₁ is negative for one polarisation and positive for another, and that is the widest of several such stretches. But to count as hyperbolic it has to be larger in size than ε₂ in both, and no such range is 0.05 eV wide. Within that stretch it comes nearest at 1.42 eV, where ε is −1.5 + 36i across c and 1.4 + 37i along c."]}, "run_times": {"this_property": ["r²SCAN single point with independent-particle optics (8 atoms, 784 k-points, 392-point k-mesh for the optics, 147 bands, k·p interpolation between the k-points, spin-polarised): 3.0 min on 4 vCPUs (AMD EPYC)."]}}